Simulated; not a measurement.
{"formula": "CaRhPt2B", "space_group": "P4/mmm", "property": "relaxed structure and formation energy", "method": {"name": "r²SCAN", "program": "our DFT code", "known_error": "On alloys and other crystals with few anions or none in our tests, it missed measured formation enthalpies by 0.05 eV per atom and volumes by 1.5% on average. Its competing phases and elements may have used any of our builds. Put on one zero, their energies agreed within 0.13 meV per atom in nine of ten, but about one magnetic run in fifty ended in another state."}, "notes": ["A learned potential took the relaxation's first steps, and DFT finished it. No distortion of lower symmetry was looked for, except any that an order of spins or orbitals brings, so the crystal may be unstable against one.", "The values with spin–orbit coupling rest on a further run, with no atom moved. All the others leave it out. In our tests on six compounds, our DFT code and VASP differed by 0.01 eV per atom on average in the coupling's effect on the formation energy.", "The hull is built from a list of measured and predicted phases of these elements, in the same method. Most of those were relaxed by a learned potential and then loosely by DFT, which in a few left the potential's cell as it was.", "In our tests the cohesive energies of 22 transition metals missed by 0.4 eV per atom on average, and a compound carries its elements' errors in proportion.", "The states at the Fermi level are averaged over about 0.1 eV.", "Our list of phases has no other structure of this formula, so none was compared."], "structure": {"cell": {"a": 4.244, "c": 4.199}, "sites": [["Ca", "1a", 0, 0, 0], ["Rh", "1c", 0.5, 0.5, 0], ["Pt", "2e", 0, 0.5, 0.5], ["B", "1d", 0.5, 0.5, 0.5]], "relaxed_in": "r²SCAN", "before_relaxation": {"source": "a calculated one from the Alexandria database", "space_group": "P4/mmm", "cell": {"a": 4.282, "c": 4.236}, "sites": [["Ca", "1a", 0, 0, 0], ["Rh", "1c", 0.5, 0.5, 0], ["Pt", "2e", 0, 0.5, 0.5], ["B", "1d", 0.5, 0.5, 0.5]]}}, "values": {"formation_energy_eV_per_atom": -0.7, "energy_above_hull_meV_per_atom": 90, "cohesive_energy_eV_per_atom": 5.72, "band_gap_eV": 0.0, "states_at_fermi_level_per_eV_per_atom": 0.09, "unenhanced_sommerfeld_coefficient_mJ_per_K2_per_mol_of_atoms": 0.22, "density_g_per_cm3": 11.94, "volume_Å3_per_atom": 15.13, "magnetic_order": "none", "formation_energy_with_spin_orbit_eV_per_atom": -0.67, "band_gap_with_spin_orbit_eV": 0.0, "states_at_fermi_level_with_spin_orbit_per_eV_per_atom": 0.07, "dimensions_of_bonding": 3, "is_polar": false, "nearest_neighbours_Å": {"Rh–B": 2.1, "Pt–B": 2.12, "Ca–Pt": 2.99}, "neighbours": {"Ca": "8 Pt at 2.99 Å and 4 Rh at 3.00 Å [cuboctahedron]", "Rh": "2 B at 2.10 Å (180° apart), 8 Pt at 2.99 Å and 4 Ca at 3.00 Å", "Pt": "2 B at 2.12 Å (180° apart), 4 Ca at 2.99 Å, 4 Rh at 2.99 Å and 4 Pt at 3.00 Å", "B": "2 Rh at 2.10 Å and 4 Pt at 2.12 Å [BRh₂Pt₄ octahedron]"}, "lowest_mixture_of_other_formulas": [{"formula": "CaPt2", "space_group": "Fd-3m", "share_of_atoms": 0.367, "formation_energy_eV_per_atom": -1.024, "structure_is_from": "the Materials Project"}, {"formula": "Rh5B4", "space_group": "P6_3/mmc", "share_of_atoms": 0.3, "formation_energy_eV_per_atom": -0.413, "structure_is_from": "the Materials Project"}, {"formula": "Ca3Pt7B2", "space_group": "R-3m", "share_of_atoms": 0.267, "formation_energy_eV_per_atom": -0.917, "structure_is_by_analogy": true}, {"formula": "CaRh3B2", "space_group": "P6/mmm", "share_of_atoms": 0.067, "formation_energy_eV_per_atom": -0.687, "structure_is_from": "the Materials Project"}], "energy_above_that_mixture_meV_per_atom": 90}, "notes_on_the_results": {"notes": ["The formation energy is relative to fcc Ca, fcc Rh, fcc Pt and α-rhombohedral B.", "No lower state came from starting with parallel spins.", "Its electrons could fill whole bands, but these overlap the next by at least 0.84 eV."]}, "run_times": {"relaxation_and_ground_state": ["The learned potential PET-MAD, first guess at the structure, which DFT may not use (5 atoms): 13 s on 4 vCPUs (AMD EPYC).", "Our DFT code, r²SCAN single point, 5 runs (5 atoms): from 7 s (108 k-points, spin-polarised) to 10 s (1,134 k-points) on 4 vCPUs (Intel Xeon), summing to 46 s.", "Our DFT code, r²SCAN relaxation (5 atoms, 490 k-points, 5 steps): 12 s on 4 vCPUs (Intel Xeon).", "Our DFT code, r²SCAN single point with band energies (5 atoms, 588 k-points, bands at 270 k-points): 14 s on 4 vCPUs (Intel Xeon).", "Our DFT code, r²SCAN single point with density of states (5 atoms, 250 k-points, 2,000-point k-mesh for the density of states): 13 s on 4 vCPUs (Intel Xeon).", "Our DFT code, r²SCAN+SOC single point with density of states (5 atoms, 250 k-points, 2,000-point k-mesh for the density of states): 15 s on 16 vCPUs (Intel Xeon).", "Together these used 11 vCPU-minutes."]}}